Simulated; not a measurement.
{"formula": "CdBeTe2", "space_group": "I-42d", "property": "point defect", "of": {"defect": "Te vacancy"}, "method": {"name": "HSE06 supercell at one k-point, with the atoms held where r²SCAN+rVV10 left them after a search in PBEsol, and corrected for its size", "program": "VASP 6.6.1, with our DFT code for the band gap and the permittivities, and pydefect 0.10.1 for the correction", "known_error": "Seven anion vacancies' levels were 0.5 eV from measured ones on average."}, "notes": ["Charges from +2 to −4 were calculated, in a supercell of 48 atoms whose images lie 11.4 Å apart. There, at one mean-value k-point, away from Γ, VASP relaxed 20 defect structures with PBEsol, and then, with r²SCAN+rVV10, the best at each charge that the defect held. A relaxation stops, often at its first step in the second functional, once it is predicted to gain under 4 meV more in the first or 8 meV in the second, and that gain is counted. One that runs out of steps may have up to 50 meV left. The size correction (after Kumagai and Oba) uses a static permittivity of 9.6 to 10.0 by axis.", "Only the nearest neighbours are listed, so longer bonds may be left out.", "The remaining notes are on the crystal's structure and ground state.", "The gap in r²SCAN+rVV10 is typically 20 to 30% too narrow, by our tests.", "With spin–orbit coupling a gap in r²SCAN+rVV10 is usually too narrow, so it needn't be nearer the real one than the gap without."], "caution": "Some of these results are doubtful; see the notes after them.", "values": {"host_band_gap_eV": 2.73, "stable_charges": [2, 0, -2], "further_charges_may_be_stable": true, "transition_levels": [{"charges": "+2/0", "above_valence_band_eV": 0.85, "below_conduction_band_eV": 1.89}, {"charges": "0/-2", "above_valence_band_eV": 2.13, "below_conduction_band_eV": 0.6}]}, "structure": {"cell": {"a": 6.141, "c": 11.774}, "sites": [["Cd", "4a", 0, 0, 0], ["Be", "4b", 0, 0, 0.5], ["Te", "8d", 0.3002, 0.25, 0.125]], "relaxed_in": "r²SCAN+rVV10", "starting_structure": "a calculated one from the Alexandria database"}, "ground_state": {"method": "r²SCAN+rVV10", "program": "our DFT code", "energy_above_hull_meV_per_atom": 18, "magnetic_order": "none"}, "notes_on_the_results": {"notes": ["VASP then ran HSE06 on seven of the defect's structures and on the perfect cell, with the atoms held. Those are the states that were stable in r²SCAN or might become so, and the hybrid hasn't tested any other charge. The valence-band top is the perfect cell's highest level, moved by r²SCAN's step from its k-point to the true top, and the gap of 2.7 eV is HSE06's by our DFT code. These values leave out spin–orbit coupling, which narrows the ground state's gap by 0.26 eV.", "As the Fermi level rises through the gap, the defect's charge goes from +2 to 0, then −2. (+2/0) lies 0.85 eV above the valence-band top and 1.89 eV below the conduction-band bottom. It takes more than one electron at once (negative U), and there the charge +1 lies 0.36 eV higher. (0/−2) lies 2.13 eV above the valence-band top and 0.60 eV below the conduction-band bottom. It takes more than one electron at once (negative U), and there the charge −1 lies 0.12 eV higher.", "Counting from the valence-band top, the study from r²SCAN+rVV10's energies, in the same gap, has (+2/0) at 0.64 eV; (0/−2) at 2.02 eV.", "At a charge of +2, its 2 nearest Be (at first 2.46 Å away) move about 0.6 Å outwards, and its 2 nearest Cd (at first 2.81 Å away) move about 0.55 Å outwards. At a charge of 0, its 2 nearest Be (at first 2.46 Å away) move about 0.5 Å outwards, and its 2 nearest Cd (at first 2.81 Å away) move about 0.8 Å inwards. At a charge of −2, one Cd atom nearby moves 2.0 Å towards the site, and then has 1 Be at 2.45 Å and 1 Cd at 2.88 Å, while one other Cd atom moves 1.4 Å towards the site.", "The study in r²SCAN has these doubts, which the hybrid hasn't tested. With the Fermi level at the conduction-band bottom, Cd on Te's site and a distant vacancy of Cd together cost 0.9 eV less, so there this vacancy may turn into such a pair.", "HSE06 often makes so wide a gap too narrow, by a few tenths of an eV or, in the widest, by over 2 eV, so levels may lie further from one edge or both than is given, and one just inside the true gap may be missed."]}, "run_times": {"this_property": ["Our DFT code, r²SCAN single point, 2 runs (8 atoms): 7 s (75 k-points) and 13 s (200 k-points) on 4 vCPUs (AMD EPYC).", "Our DFT code, r²SCAN single point with band energies, 3 runs (8 atoms, 75 k-points): from 10 s (bands at 9 k-points) to 19 s (bands at 49 k-points) on 4 vCPUs (AMD EPYC), summing to 39 s.", "Our DFT code, HSE06 single point with band energies (8 atoms, 75 k-points, bands at 3 k-points): 84 s on 16 vCPUs (AMD EPYC).", "Our DFT code, r²SCAN single point with band energies (8 atoms, 5×5×5 k-mesh, bands at 4 k-points): 8 s on 4 vCPUs (AMD EPYC).", "Our DFT code, r²SCAN DFPT Γ-point phonons, permittivity and Born charges with their ground state (8 atoms, 75 k-points, further k-points of its own for the field's response): 38 s on 16 vCPUs (AMD EPYC).", "pydefect, finite-size charge corrections, 28 runs: 2 to 3 s each on 4 vCPUs, summing to 60 s.", "Its runs, timed or not, include those on the perfect crystal, and the semilocal search for the defect's structures."]}}